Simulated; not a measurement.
{"formula": "BaFe2S3", "space_group": "Pm", "property": "effective masses", "method": {"name": "r²SCAN without spin–orbit coupling or phonons, as the bare bands' conductivity masses, averaged over each edge's carriers at 300 K", "program": "The DFT code and BoltzTraP2 26.3.1"}, "notes": ["A carrier's mass is the harmonic mean over directions.", "The distance to the next band is the least at one k-point, among the states within 0.1 eV of the edge.", "The moments are held in their order, which a real crystal may have lost at 300 K. Another order, even of nearly the same energy, can halve or double a heavy mass.", "The remaining notes are on the crystal's structure and ground state.", "The crystal's structure is within 0.1 Å of space group Amm2.", "r²SCAN can choose the wrong magnetic order, or give one to a crystal that really has none."], "caution": "Some of these results are doubtful; see the notes after them.", "values": {"electron_mass_mₑ": 21, "electron_masses_by_direction_mₑ": {"at 11° from the normal to the bc plane": 15, "at 11° from c": 24, "along b": 28}, "electron_density_of_states_mass_mₑ": 14, "effective_density_of_conduction_states_at_300_K_per_cm3": 1.3e+21, "distance_to_the_next_conduction_band_of_its_spin_eV": 0.01, "hole_mass_mₑ": 8.3, "hole_masses_by_direction_mₑ": {"at 3° from c": 4.2, "at 3° from the normal to the bc plane": 15, "along b": 19}, "hole_density_of_states_mass_mₑ": 12, "effective_density_of_valence_states_at_300_K_per_cm3": 9.9e+20, "distance_to_the_next_valence_band_of_its_spin_eV": 0.0}, "structure": {"cell": {"a": 7.309, "b": 5.24, "c": 7.313, "beta": 105.92}, "sites": [["Ba", "1a", 0, 0, 0], ["Ba", "1b", 0.3865, 0.5, 0.6122], ["Fe", "2c", 0.5439, 0.2397, 0.1594], ["Fe", "2c", 0.8381, 0.2395, 0.4553], ["S", "1a", 0.1015, 0, 0.4759], ["S", "1a", 0.5257, 0, 0.8967], ["S", "1a", 0.5584, 0, 0.4381], ["S", "1b", 0.2881, 0.5, 0.1327], ["S", "1b", 0.8056, 0.5, 0.1939], ["S", "1b", 0.8637, 0.5, 0.7105]], "relaxed_in": "r²SCAN", "starting_structure": "a measured one from the Crystallography Open Database"}, "ground_state": {"method": "r²SCAN", "program": "dft", "energy_above_hull_meV_per_atom": 0, "magnetic_order": "antiferromagnetic"}, "notes_on_the_results": {"notes": ["The gap of these bands, 1.13 eV, is well under HSE06's, 2.11, but HSE06 can overstate the gaps of such compounds, so either may be the nearer.", "The magnetic cell is twice as large as the crystal's primitive cell. That folds the bands, so the next band can be the same one, brought from another wavevector.", "The remaining notes are on the crystal's structure and ground state.", "The crystal's relaxation began in space group Cmcm with 12 atoms in the primitive cell, and didn't keep that symmetry.", "Without a U, the gap in r²SCAN of a compound with moments on an open d shell can be several times too narrow."], "on_the_method": {"known_error": "We have no test on magnets or on bands as narrow as its electrons' and holes', whose masses depend strongly on the functional, and whose real carriers often hop as small polarons."}}, "run_times": {"this_property": ["r²SCAN single point with band energies, 6 runs (24 atoms, 90 k-points, spin-polarised): from 82 s (bands at 2 k-points) to 7.8 min (bands at 320 k-points) on 16 vCPUs, summing to 31 min.", "BoltzTraP2, band interpolation and Boltzmann transport (24 atoms, 22 bands, 461 irreducible k-points): 6 s on 4 vCPUs (Intel Xeon).", "Together these used 8.2 vCPU-hours."]}}